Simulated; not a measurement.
{"formula": "Fe2Pd9Zn", "space_group": "P4/mmm", "property": "magnetocrystalline anisotropy and orbital moments", "method": {"name": "r²SCAN with spin–orbit coupling, in the projected form, by second variation, summed by tetrahedra", "program": "dft", "known_error": "On 20 ferromagnetic metals in our tests, given their measured structures and orders, it had the measured easy direction for 16 and the anisotropy constant within a factor of two for 10, but another order can reverse its sign. r²SCAN has no unique form for spins that can tilt. On 60 random magnets with small cells, in the DFT code but with smearing, older PAW data and coarser k-meshes, the spin–orbit part in its multicollinear form, which we trust less, differed from the projected form's by a median of 21%, and had the other sign for 6. In the projected form, second variation came within 10% of self-consistent runs for 56 of the 58 of those that had both."}, "notes": ["The anisotropy is for 0 K, and includes the dipolar energy. We haven't tested the orbital moments against measurements.", "An element's sites are numbered as they come in the structure.", "The remaining notes are on the crystal's structure and ground state.", "r²SCAN puts the magnetic metals Cr, Fe and Co too low in energy beside many of their compounds, so one that has been made can seem unstable, most of all where that element is among its competing phases.", "r²SCAN can give a metal moments that are too large, or that the real one lacks, and can choose the wrong order."], "values": {"anisotropy_constant_MJ_per_m3": -0.62, "anisotropy_energy_meV_per_magnetic_atom": -0.33, "easy_plane_at_right_angles_to": "c", "direction_is_clear_of_the_k_point_error": true, "field_that_turns_it_out_of_the_plane_T": 2.5, "spin_magnetisation_T": 0.62, "orbital_moments_μB": {"spins along c": {"Fe": 0.06, "Pd1": 0.01, "Pd2": 0.032, "Pd3": 0.035, "Pd4": 0.027}, "spins along a": {"Fe": 0.061, "Pd1": 0.016, "Pd2": 0.034, "Pd3": 0.033, "Pd4": 0.027}}}, "structure": {"cell": {"a": 3.865, "c": 11.587}, "sites": [["Fe", "2g", 0, 0, 0.3302], ["Pd", "1c", 0.5, 0.5, 0], ["Pd", "2e", 0, 0.5, 0.5], ["Pd", "2h", 0.5, 0.5, 0.335], ["Pd", "4i", 0, 0.5, 0.1695], ["Zn", "1a", 0, 0, 0]], "relaxed_in": "r²SCAN", "starting_structure": "a calculated one from the Alexandria database"}, "ground_state": {"method": "r²SCAN", "program": "dft", "energy_above_hull_meV_per_atom": 23, "magnetic_order": "ferromagnetic"}, "notes_on_the_results": {"notes": ["Spin–orbit coupling is added to the collinear state by second variation. In r²SCAN the spin moments within atomic spheres are Fe 3.53, Pd1 0.15, Pd2 0.35, Pd3 0.34, Pd4 0.27, Zn −0.03 μB. The magnetic atoms are taken to be those of Fe.", "The spins lie in the plane at right angles to c. Along c they cost 0.332 meV per magnetic atom more, so K = −0.62 MJ/m³, to within about 0.09 from the k-points and how they are summed.", "In meV per magnetic atom, the energy along a less that along c is made of −0.208 from spin–orbit coupling in second variation with smearing, −0.093 from removing the smearing and −0.032 from the dipolar fields between the atoms (without a sample's shape). Half the change in each element's spin–orbit energy is Fe −0.018, Pd −0.177, Zn −0.002. That splits what two elements cause together equally between them, and would add up to the first part if second order were exact.", "Orbital moments are means over a site's atoms, projected on orthogonalised (Löwdin) atomic orbitals, in second variation, and positive where parallel to the atom's spin.", "As a magnet it has no easy axis, and so no magnetic hardness.", "The dipolar part is summed over the spin density of the run without spin–orbit coupling. It leaves out each atom's field on itself, taking an atom to be all the points that lie nearest to it.", "In its projected form, r²SCAN sees the spin density only along the direction that is being tested, so a tilt of the spins away from that direction has no exchange field.", "The finest k-mesh has 7,776 points. The directions' energies are summed on it by tetrahedra, which have no smearing but converge more slowly with the k-mesh. The density, the spin and orbital moments and the elements' shares have a Gaussian smearing of 0.1 eV. The PAW data and the cutoff, of 561 eV, are the defaults of the DFT code."]}, "run_times": {"this_property": ["r²SCAN single point (12 atoms, 288 k-points, spin-polarised): 22 s on 8 vCPUs (Intel Xeon).", "NumPy and SciPy, dipolar sum over the spin density: 6 s on 8 vCPUs (Intel Xeon).", "r²SCAN single point with force-theorem magnetic anisotropy, continued from the converged state, 2 runs (12 atoms, 288 k-points, spin-polarised): 2.7 min (2,304-point k-mesh for the non-self-consistent bands) and 5.4 min (7,776-point k-mesh for the non-self-consistent bands) on 8 vCPUs (Intel Xeon).", "Together these used 68 vCPU-minutes."]}}